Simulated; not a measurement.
{"formula": "Pb4Zr3TiO12", "space_group": "P1", "property": "point defect", "of": {"defect": "N on O's site", "site": ["O", "1a", 0.0321, 0.3847, 0.0228]}, "method": {"name": "HSE06 supercell at one k-point, with the atoms held where r²SCAN left them after a search in PBEsol, and corrected for its size", "program": "VASP 6.6.1, with our DFT code for the band gap and the permittivities, and pydefect 0.10.1 for the correction", "known_error": "Only two deep acceptors' levels were checked, which were 0.06 and 0.13 eV deeper than measured."}, "notes": ["In such a compound of Pb and Ti, HSE06's gap may be too wide as well as too narrow, and the levels' depths err with it.", "The remaining notes are on the crystal's structure and ground state.", "In a wide-gap oxide of Ti, V, Nb, Ta, Mo or W, the gap in r²SCAN is typically 0 to 15% below the measured edge of absorption, by our tests.", "With spin–orbit coupling a gap in r²SCAN is usually too narrow, so it needn't be nearer the real one than the gap without."], "caution": "Some of these results are doubtful; see the notes after them.", "values": {"host_band_gap_eV": 3.97, "stable_charges": [3, -1], "further_charges_may_be_stable": true, "transition_levels": [{"charges": "+3/-1", "above_valence_band_eV": 1.35, "below_conduction_band_eV": 2.62}]}, "structure": {"cell": {"a": 5.81, "b": 5.876, "c": 10.075, "alpha": 73.4, "beta": 90.15, "gamma": 60.12}, "sites": [["Pb", "1a", 0, 0, 0], ["Pb", "1a", 0.2376, 0.5019, 0.7444], ["Pb", "1a", 0.4798, 0.0087, 0.476], ["Pb", "1a", 0.7277, 0.5178, 0.2364], ["Zr", "1a", 0.1369, 0.6946, 0.3721], ["Zr", "1a", 0.6442, 0.6903, 0.8777], ["Zr", "1a", 0.892, 0.1885, 0.6255], ["Ti", "1a", 0.3901, 0.1994, 0.1219], ["O", "1a", 0.0122, 0.8871, 0.5159], ["O", "1a", 0.0321, 0.3847, 0.0228], ["O", "1a", 0.0361, 0.3901, 0.4848], ["O", "1a", 0.2971, 0.8864, 0.7402], ["O", "1a", 0.3059, 0.9024, 0.2602], ["O", "1a", 0.3111, 0.3876, 0.2541], ["O", "1a", 0.5038, 0.9061, 0.0148], ["O", "1a", 0.5144, 0.39, 0.5116], ["O", "1a", 0.5263, 0.3901, -0.0004], ["O", "1a", 0.7748, 0.9036, 0.2382], ["O", "1a", 0.8227, 0.8853, 0.7706], ["O", "1a", 0.82, 0.3858, 0.7708]], "relaxed_in": "r²SCAN", "starting_structure": "a calculated one from the Materials Project"}, "ground_state": {"method": "r²SCAN", "program": "our DFT code", "energy_above_hull_meV_per_atom": 35, "magnetic_order": "none"}, "notes_on_the_results": {"notes": ["Charges from +3 to −1 were calculated, in a supercell of 60 atoms whose images lie 10.1 Å apart. There, at one mean-value k-point, away from Γ, VASP relaxed 20 defect structures with PBEsol, and then, with r²SCAN, the best at each charge that the defect held. A relaxation stops, often at its first step in the second functional, once it is predicted to gain under 4 meV more in the first or 8 meV in the second, and that gain is counted. One that runs out of steps may have up to 50 meV left. The size correction (after Kumagai and Oba) uses a static permittivity of 36 to 136 by axis. Of three sites it is on the one that is lowest at a charge of −1, by 0.07 and 0.19 eV in PBEsol. Its other charges were started only there, and on another site its levels may differ. Of the twelve sites that O has, only three were calculated.", "VASP then ran HSE06 on six of the defect's structures and on the perfect cell, with the atoms held. Those are the states that were stable in r²SCAN or might become so, and the hybrid hasn't tested any other charge. The valence-band top is the perfect cell's highest level, moved by r²SCAN's step from its k-point to the true top, and the gap of 4.0 eV is HSE06's by our DFT code. These values leave out spin–orbit coupling, which narrows the ground state's gap by 0.10 eV.", "As the Fermi level rises through the gap, the defect's charge goes from +3 to −1. (+3/−1) lies 1.35 eV above the valence-band top and 2.62 eV below the conduction-band bottom. It takes more than one electron at once (negative U), and there the charge +2 lies 0.13 eV higher, +1 lies 0.43 eV higher and 0 lies 0.35 eV higher.", "Counting from the valence-band top, the study from r²SCAN's energies, in the same gap, has (+3/−1) at 1.21 eV.", "At a charge of −1, it has 1 Ti at 1.88 Å and 1 Zr at 2.23 Å, where O had 1 Ti at 1.90 Å and 1 Zr at 2.21 Å. At a charge of +3, it has 2 O at 1.45 Å and 1 Ti at 1.97 Å, where O had 1 Ti at 1.90 Å and 1 Zr at 2.21 Å (of which 1 Zr is now 3.62 Å away), and lies 1.5 Å off the site.", "At a charge of +3 at least one starting structure didn't settle, or rearranged the whole cell, and is left out.", "No charge more positive than +3 was calculated, though it may reach one, so a level may be missing. Only the nearest neighbours are listed, so longer bonds may be left out.", "Another form of this crystal is 4 meV per atom lower, so this one may be unstable to a distortion that this supercell can't hold."]}, "run_times": {"this_property": ["Our DFT code, r²SCAN single point (20 atoms, 32 k-points): 38 s on 4 vCPUs (Intel Xeon).", "Our DFT code, HSE06 single point with band energies (20 atoms, 24 k-points, bands at 3 k-points): 2.1 min on 16 vCPUs (AMD EPYC).", "Our DFT code, r²SCAN single point with band energies (20 atoms, 75 k-points, bands at 4 k-points): 14 s on 16 vCPUs (AMD EPYC).", "Our DFT code, r²SCAN DFPT Γ-point phonons, permittivity and Born charges with their ground state (20 atoms, 32 k-points, further k-points of its own for the field's response): 1.8 min on 16 vCPUs (AMD EPYC).", "Our DFT code, r²SCAN DFPT Γ-point phonons with their ground state (20 atoms, 140 k-points): 4.0 min on 16 vCPUs (AMD EPYC).", "pydefect, finite-size charge corrections, 34 runs: 2 to 3 s each on 4 vCPUs (AMD EPYC), summing to 72 s.", "Its runs, timed or not, include those on the perfect crystal, and the semilocal search for the defect's structures."]}}